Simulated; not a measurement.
{"property": "how strain changes a hop's barrier", "host": "4H-SiC", "formula": "SiC", "defect": "an interstitial Ge", "symbol": "Ge_i", "method": "Plane-wave PAW DFT, in a supercell of 160 sites with one k-point away from Γ, Gaussian smearing of 0.01 eV and no symmetry, at 0 K and without vibrations, dispersion or spin–orbit coupling. The starts are the lowest form and the highest saddle of the lowest path for long-range travel that a search with elastic bands had found in r²SCAN, without strain and with an older build. r²SCAN relaxed the atoms to 0.005 eV/Å without strain, and to 0.01 at each strain of the series. The saddle, to twice those forces, came from a minimum-mode search that tested its curvature and order once but not its ends, and was mostly followed by relaxations across that mode and our own Newton steps along it. HSE06, PBEsol and DD-r²SCAN each moved the atoms again, without strain. Each method has its own lattice and elastic constants, and its cutoff's middle is 450 eV in r²SCAN, 390 eV in HSE06, 390 eV in PBEsol and 450 eV in DD-r²SCAN. DD-r²SCAN is a dielectric-dependent global hybrid on r²SCAN, whose 15.1% of exact exchange is the inverse of r²SCAN's optical permittivity. Each relaxed cell was searched for lower electronic states. A strained one starts from the unstrained structure and magnetic order, so another form may come lower under strain. Dipoles come from the stress less the perfect supercell's, averaged over the defect's own symmetry. Charged formation energies have Kumagai and Oba's correction, with r²SCAN's static permittivity and its slope in the strain. Their dipoles take the band edge's own slope, in place of the program's estimated offset. A barrier is a plain difference of energies.", "known_error": "This kind missed its check against measurements. The main methods missed five measured migration volumes, all small, by 93% of their mean size on average. Only one was in a host with a gap, germanium, where r²SCAN has the right sign but over twice the size. No saddle's anisotropy was checked. A migration volume can depend on the supercell's size, mostly in oxides and Ge. In r²SCAN a larger supercell changed 13 of 77 migration volumes by over 10% and 0.5 Å³, with a median of 19% among those. Ten of them were among the 32 in oxides, and two among the five in Ge.", "definitions": "Strain and stress are positive in tension. The conventional cell's a lies along x and its b in the plane of x and y, and tensors are listed as xx, yy, zz, yz, xz and xy. The elastic dipole is minus the formation energy's slope in the strain, with the atoms' chemical potentials fixed. The relaxation volume is that energy's slope in the pressure, where 1 Å³ is 6.24 meV/GPa. It's the crystal's change of volume at a fixed number of sites. An atom's listed neighbours are only its nearest, and may leave out bonds that are over about a tenth longer. A charged defect's values depend on where its electrons go, and have the Fermi level tied to the valence band's top unless they name the conduction band. Where a strain splits either edge, dipoles and slopes take its mean. The barrier is the saddle's energy over the lowest form's, which needn't lie beside it, and leaves out the defect's formation. The migration dipole is the saddle's less the mean over the lowest form's orientations, and a positive migration volume means that pressure raises the barrier. Under biaxial strain the crystal is a film on the named plane with a free face, and under uniaxial stress a bar along the named direction with free sides, both by linear elasticity. Slopes are for the printed orientation under each equivalent plane or direction. The series takes at each sign the one that lowers the energy most, as if the defect could turn, and does so for the form and the saddle separately, so it gives the easiest copy of this hop, which needn't be enough for long-range travel. The barrier's slopes hold only while a strain splits the lowest form's orientations by less than kT.", "notes": ["In its lowest form the added Ge has taken a site of Si, and the atom between the sites is the Si that it ousted.", "Another form lay within 0.15 eV of the lowest, and could fall below it under strain.", "Another path's top lay within 0.15 eV of this saddle, and could come lower under strain.", "This charge needn't be the stable one at a given Fermi level.", "Without strain, one such path runs only within one plane, or any equivalent one, and the search found none as low that spreads further.", "PBEsol has no value for the saddle, since its spin was shared out differently.", "In r²SCAN the search for lower electronic states lowered the saddle by 0.02 eV, and the values are for that lower state."], "host_crystal": {"space_group": "P6_3mc", "a_b_c_Å": {"r²SCAN": [3.078, 3.078, 10.077], "HSE06": [3.073, 3.073, 10.056], "PBEsol": [3.078, 3.078, 10.075], "DD-r²SCAN": [3.069, 3.069, 10.048]}, "volume_per_atom_Å3": {"r²SCAN": 10.33, "HSE06": 10.28, "PBEsol": 10.33, "DD-r²SCAN": 10.25}, "bulk_modulus_GPa": {"r²SCAN": 227, "HSE06": 233, "PBEsol": 222, "DD-r²SCAN": 235}, "elastic_constants_in_r²SCAN_GPa": {"C11": 524, "C12": 108, "C13": 51, "C33": 573, "C44": 172, "C66": 208}, "band_gap_eV": {"r²SCAN": 2.61, "HSE06": 3.15, "PBEsol": 2.12, "DD-r²SCAN": 3.51}, "gap_under_pressure_meV_per_GPa": {"r²SCAN": 2.2, "HSE06": 2.4, "PBEsol": 1.1, "DD-r²SCAN": 3.0}}, "lowest_form": {"charge": 2, "net_spin_μB": 0, "structure_in_r²SCAN": {"point_group_within_0.1_Å": "m", "in_words": "One Ge has 2 C at 1.88 to 1.89 Å, 2 C at 2.09 Å and 1 Si at 2.39 Å, and lies 0.25 Å from a site of Si, which in the perfect crystal has 4 neighbours at a mean 1.89 Å. One Si lies between the sites, with 3 C at 1.85 to 1.87 Å, 5 Si at 2.31 to 2.36 Å and 1 Ge at 2.39 Å.", "nearest_atoms_Å": ["Si -0.86 -0.49 -0.67", "Ge 0.86 0.49 0.67", "C -2.38 -1.37 -0.08", "C 0.66 -1.44 -0.11", "C -0.91 1.29 -0.11", "C 2.33 1.34 -0.14", "C 0.69 0.40 2.55", "Si -0.86 1.30 -2.13", "Si 0.69 -1.40 -2.13", "Si -2.41 -1.39 -2.13", "Si -2.55 0.48 0.65", "Si -0.86 -2.45 0.65"]}, "Bader_charges_and_volumes_in_r²SCAN": "Ge +1.48 e and 10.0 Å³; Si +1.71 e and 6.5 Å³; the perfect host's C -2.89 e and 16.4 Å³; the perfect host's Si +2.89 e and 4.2 Å³", "elastic_dipole_eV": {"r²SCAN": [20.2, 20.1, 22.4, -0.2, -0.3, 0.1], "HSE06": [20.2, 20.0, 22.1, -0.2, -0.3, 0.2], "PBEsol": [20.5, 20.5, 20.2, -0.1, -0.2, -0.1], "DD-r²SCAN": [20.0, 19.8, 22.7, -0.2, -0.3, 0.1]}, "relaxation_volume_Å3": {"r²SCAN": 14.8, "HSE06": 14.3, "PBEsol": 14.7, "DD-r²SCAN": 14.2}, "relaxation_volume_with_the_Fermi_level_at_the_conduction_band_Å3": {"r²SCAN": 15.5, "HSE06": 15.0, "PBEsol": 15.1, "DD-r²SCAN": 15.2}}, "saddle": {"charge": 2, "net_spin_μB": 0, "structure_in_r²SCAN": {"point_group_within_0.1_Å": "1", "in_words": "One Ge lies between the sites, with 2 C at 1.84 to 1.97 Å, 1 C at 2.13 Å, 1 Si at 2.27 Å and 2 Si at 2.46 to 2.51 Å. One Si lies between the sites, with 2 C at 1.75 to 1.87 Å, 2 Si at 2.24 to 2.32 Å and 1 Ge at 2.27 Å. A site of Si, which in the perfect crystal has 4 neighbours at a mean 1.89 Å, is empty, with 4 C at 2.00 to 2.16 Å from its middle. The host's other largest moves are Si by 0.31 Å. The largest moments, in μB, are -0.27 on Ge and 0.23 on Si.", "nearest_atoms_Å": ["Si -0.61 -0.03 -1.02", "Ge 0.73 0.21 0.79", "C -1.87 -1.15 -0.54", "C -0.10 -0.17 2.39", "C -0.14 1.69 -0.47", "C 1.55 -1.10 -0.45", "Si -1.80 -1.24 -2.50", "Si -0.04 1.70 -2.46", "Si 3.09 -0.17 0.21", "Si 1.49 2.54 0.23"]}, "Bader_charges_and_volumes_in_r²SCAN": "Ge +0.82 e and 10.9 Å³; Si +2.21 e and 6.3 Å³", "elastic_dipole_eV": {"r²SCAN": [28.2, 21.3, 20.9, 3.0, 2.4, 4.0], "HSE06": [27.7, 21.0, 20.4, 2.9, 2.1, 4.4], "DD-r²SCAN": [27.5, 21.1, 21.4, 3.3, 2.8, 4.3]}, "relaxation_volume_Å3": {"r²SCAN": 16.6, "HSE06": 15.9, "DD-r²SCAN": 15.9}, "relaxation_volume_with_the_Fermi_level_at_the_conduction_band_Å3": {"r²SCAN": 17.3, "HSE06": 16.6, "DD-r²SCAN": 16.9}}, "hop": {"largest_moves_between_its_ends": "Si by (1.4, -0.8, 1.0) Å and Ge by (0.8, 0.5, 0.9) Å", "barrier_eV": {"r²SCAN": 2.06, "HSE06": 2.19, "DD-r²SCAN": 2.14}, "migration_dipole_eV": {"r²SCAN": [8.1, 1.1, -1.5, 3.0, 2.4, 4.0], "HSE06": [7.6, 1.0, -1.6, 2.9, 2.1, 4.4], "DD-r²SCAN": [7.6, 1.2, -1.2, 3.3, 2.8, 4.3]}, "migration_volume_Å3": {"r²SCAN": 1.8, "HSE06": 1.6, "DD-r²SCAN": 1.7}, "slopes_of_the_barrier": {"meV_per_%_of_biaxial_strain": {"(0 0 1)": {"r²SCAN": -95, "HSE06": -89, "DD-r²SCAN": -91}}, "meV_per_%_of_strain_under_uniaxial_stress": {"[1 0 0]": {"r²SCAN": -80, "HSE06": -75, "DD-r²SCAN": -75}, "[1 1 0]": {"r²SCAN": -59, "HSE06": -61, "DD-r²SCAN": -62}, "[0 1 0]": {"r²SCAN": 25, "HSE06": 31, "DD-r²SCAN": 28}}}, "classical_rates_with_an_assumed_prefactor_of_1e13_per_s": {"at_400_°C": {"log10_of_hops_per_s": {"r²SCAN": -2.4, "HSE06": -3.4, "DD-r²SCAN": -3.0}, "factor_at_1_GPa_of_pressure": {"r²SCAN": 0.82, "HSE06": 0.84, "DD-r²SCAN": 0.83}, "range_of_the_methods_in_decades": 1.0}, "at_1000_°C": {"log10_of_hops_per_s": {"r²SCAN": 4.9, "HSE06": 4.3, "DD-r²SCAN": 4.5}, "factor_at_1_GPa_of_pressure": {"r²SCAN": 0.9, "HSE06": 0.91, "DD-r²SCAN": 0.91}, "range_of_the_methods_in_decades": 0.5}}}, "agreement_of_the_methods": "Each of the defect's volumes and slopes has 3 to 4 methods. Of the 9 that aren't close to zero, they agree on every sign, and their range is a median 4% of the largest size.", "series_in_r²SCAN": {"hydrostatic_pressure": {"volume_change_%": [-1.5, 0.0, 1.5], "pressure_GPa": [3.51, 0.0, -3.3], "lowest_form": {"mean_distance_from_Ge_to_its_4_nearest_C_Å": [1.978, 1.988, 1.997]}, "saddle": {"mean_distance_from_Ge_to_its_2_nearest_C_Å": [1.899, 1.908, 1.916]}, "barrier_eV": [2.095, 2.057, 2.018]}, "biaxial_strain_on_(0 0 1)": {"strain_%": [-2.0, -1.0, 0.0, 1.0, 2.0], "stress_GPa": [-13.58, -6.51, 0.0, 5.98, 11.45], "volume_change_per_unit_strain": 1.82, "lowest_form": {"mean_distance_from_Ge_to_its_4_nearest_C_Å": [1.964, 1.976, 1.988, 1.999, 2.012]}, "saddle": {"mean_distance_from_Ge_to_its_2_nearest_C_Å": [1.879, 1.893, 1.908, 1.923, 1.942]}, "barrier_eV": [2.284, 2.161, 2.057, 1.97, 1.899]}, "uniaxial_stress_along_[1 0 0]_unless_another_is_named": {"strain_%": [-1.0, 0.0, 1.0], "stress_GPa": [-5.12, 0.0, 4.86], "volume_change_per_unit_strain": 0.73, "lowest_form": {"direction": ["[0 1 0]", null, "[1 0 0]"], "mean_distance_from_Ge_to_its_4_nearest_C_Å": [1.983, 1.988, 1.992]}, "saddle": {"direction": ["[0 1 0]", null, "[1 0 0]"], "mean_distance_from_Ge_to_its_2_nearest_C_Å": [1.902, 1.908, 1.915]}, "barrier_eV": [2.034, 2.057, 1.976]}}, "run_times": ["r²SCAN relaxation and search for lower states of the perfect supercell, in the DFT code (160 atoms): 68 s on 8 vCPUs (AMD EPYC).", "r²SCAN relaxation and search for lower states, in the DFT code (161 atoms): 86 s on 8 vCPUs (AMD EPYC).", "r²SCAN relaxations and searches for lower states under strain of the perfect supercell, in the DFT code, 4 runs (160 atoms): 83 to 167 s each on 8 vCPUs (AMD EPYC).", "r²SCAN relaxations and searches for lower states under strain, in the DFT code (161 atoms): 438 s on 8 vCPUs (AMD EPYC).", "r²SCAN saddle search and search for lower states, in the DFT code (161 atoms): 780 s on 8 vCPUs (AMD EPYC).", "r²SCAN saddle searches and searches for lower states under strain, in the DFT code (161 atoms): 1,556 s on 8 vCPUs (AMD EPYC).", "HSE06 relaxation and search for lower states of the perfect supercell, in the DFT code (160 atoms): 23 s on one H100.", "HSE06 relaxation and search for lower states, in the DFT code (161 atoms): 19 s on one H200.", "HSE06 saddle search and search for lower states, in the DFT code (161 atoms): 31 s on one H200.", "PBEsol relaxation and search for lower states of the perfect supercell, in the DFT code (160 atoms): 33 s on 8 vCPUs (AMD EPYC).", "PBEsol relaxation and search for lower states, in the DFT code (161 atoms): 64 s on 8 vCPUs (Intel Xeon).", "PBEsol saddle search and search for lower states, in the DFT code (161 atoms): 94 s on 8 vCPUs (AMD EPYC).", "DD-r²SCAN relaxation and search for lower states of the perfect supercell, in the DFT code (160 atoms): 25 s on one H200.", "DD-r²SCAN relaxation and search for lower states, in the DFT code (161 atoms): 24 s on one H200.", "DD-r²SCAN saddle search and search for lower states, in the DFT code (161 atoms): 29 s on one H200."]}